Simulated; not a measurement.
{"formula": "BaSnGe3O9", "space_group": "P-6c2", "property": "surface energy and band edges", "of": {"face": "(1 0 -1 0)", "terminations": ["half a plane of O, with O at 0.83 Å and Ge at 1.37 Å beneath it as cut", "half a plane of O, with GeO2 at 0.84 Å beneath it as cut"]}, "method": {"name": "r²SCAN on a slab", "program": "dft"}, "notes": ["The cut leaves half of one plane on each side, and a face that ends in a whole plane can have very different values.", "The cut breaks 5.6 Ba–O (2.80 Å) and 5.6 Ge–O (1.76 to 1.77 Å) bonds per nm², besides 2.8 Ba–O (3.54 Å) contacts, for the two new faces together.", "The slab's two sides differ, so its energy and stress are their means, and any pair of numbers is in the order of the terminations.", "The slab is bare and stoichiometric. A learned potential (PET-OMat) chose its cut and starting positions, from which r²SCAN relaxed it, with its middle held.", "The values leave out spin–orbit coupling.", "The remaining notes are on the crystal's structure and ground state.", "The gap in r²SCAN is typically 20 to 30% too narrow, by our tests."], "caution": "Some of these results are doubtful; see the notes after them.", "structure": {"cell": {"a": 6.927, "c": 10.302}, "sites": [["Ba", "2a", 0, 0, 0], ["Sn", "2c", "1/3", "2/3", 0], ["Ge", "6k", 0.4453, 0.0389, 0.25], ["O", "6k", 0.3979, 0.268, 0.25], ["O", "12l", 0.0989, 0.4092, 0.1091]], "relaxed_in": "r²SCAN", "starting_structure": "a measured one from the Crystallography Open Database", "slab": {"atoms": 168, "thickness_A": 18.0, "surface_cell": {"a": 10.3, "b": 13.85, "gamma": 90.0}}}, "values": {"mean_surface_energy_J_per_m2": null, "ionisation_energy_eV": null, "electron_affinity_eV": null}, "ground_state": {"method": "r²SCAN", "program": "dft", "energy_above_hull_meV_per_atom": 7, "magnetic_order": "none"}, "notes_on_the_results": {"notes": ["More than 3.5 Å below the face, neighbouring atoms move 1.1 Å against each other as the slab relaxes, so it may no longer be a piece of this crystal. So its figures are unreliable, and none is given as a value."], "on_the_method": {"known_error": "None applies, since it gives no value."}}, "run_times": {"this_property": ["The learned potential PET-OMat, first guess at the structure, which DFT may not use (28 atoms): 12 s on 4 vCPUs (Intel Xeon).", "The learned potential PET-OMat, screening and relaxations of candidate slabs, 4 runs: from 3.8 min (at most 128 atoms, 1 face) to 16 min (at most 128 atoms, 9 faces) on 16 vCPUs (AMD EPYC), summing to 37 min.", "r²SCAN relaxation in a fixed cell, 8 runs (cell with vacuum): from 99 s (84 atoms, 6 k-points, 8 steps) to 14 min (168 atoms, 12 k-points, 9 steps) on 16 vCPUs (AMD EPYC), summing to 42 min.", "r²SCAN single point, 6 runs: from 33 s (28 atoms, 36 k-points) to 4.9 min (28 atoms, 528 k-points) on 4 vCPUs, summing to 11 min.", "r²SCAN single point, 17 runs: from 21 s (56 atoms, 20 k-points) to 14 min (168 atoms, 24 k-points, cell with vacuum) on 16 vCPUs (AMD EPYC), summing to 72 min.", "r²SCAN single point with band energies, 3 runs (cell with vacuum): from 5.5 min (168 atoms, 4 k-points, bands at 12 k-points) to 18 min (168 atoms, 24 k-points, bands at 14 k-points) on 16 vCPUs (AMD EPYC), summing to 33 min.", "r²SCAN single point with band energies (28 atoms, 18 k-points, bands at 1 k-point): 18 s on 4 vCPUs (AMD EPYC).", "HSE06 single point with band energies (28 atoms, 18 k-points, bands at 1 k-point): 37 s on 16 vCPUs (AMD EPYC).", "HSE06 single point (84 atoms, 6 k-points, cell with vacuum): 9.7 min on 16 vCPUs (AMD EPYC).", "Together these used 53 vCPU-hours.", "These runs were for 5 cuts of its faces together."]}}